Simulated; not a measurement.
{"formula": "MgGeO3", "space_group": "P2_1/m", "property": "effective masses", "method": {"name": "r²SCAN+rVV10 without spin–orbit coupling or phonons, as the bare bands' conductivity masses, averaged over each edge's carriers at 300 K", "program": "The DFT code and BoltzTraP2 26.3.1", "known_error": "We have no test on bands as narrow as its holes', whose masses depend strongly on the functional, and whose real carriers often hop as small polarons, while in our tests the electrons' masses of 12 semiconductors were 8% off HSE06's."}, "notes": ["The layers lie in the ab plane.", "A carrier's mass is the harmonic mean over directions.", "The distance to the next band is the least at one k-point, among the states within 0.1 eV of the edge.", "Coordinates of k are in the reciprocal axes of the conventional cell.", "The remaining notes are on the crystal's structure and ground state.", "The gap in r²SCAN+rVV10 is typically 20 to 30% too narrow, by our tests."], "caution": "The crystal's structure or ground state is in some doubt; see the notes after the results.", "structure": {"cell": {"a": 5.544, "b": 2.977, "c": 7.28, "beta": 99.1}, "sites": [["Mg", "2e", 0.1882, 0.25, 0.1385], ["Ge", "2e", 0.2827, 0.25, 0.6997], ["O", "2e", 0.0713, 0.25, 0.8556], ["O", "2e", 0.5788, 0.25, 0.8145], ["O", "2e", 0.7678, 0.25, 0.4361]], "relaxed_in": "r²SCAN+rVV10", "starting_structure": "a calculated one from the Alexandria database"}, "values": {"electron_mass_mₑ": 0.39, "electron_masses_by_direction_mₑ": {"along b": 0.32, "at 2° from c": 0.44, "at 2° from the normal to the bc plane": 0.45}, "electron_mass_within_layers_mₑ": 0.37, "electron_density_of_states_mass_mₑ": 0.39, "effective_density_of_conduction_states_at_300_K_per_cm3": 6.1e+18, "conduction_bottom_at": "Γ", "distance_to_the_next_conduction_band_eV": 1.82, "hole_mass_mₑ": 4.2, "hole_masses_by_direction_mₑ": {"at 9° from a": 2.2, "at 9° from the normal to the ab plane": 6.9, "along b": 8.0}, "hole_mass_within_layers_mₑ": 3.5, "hole_density_of_states_mass_mₑ": 8.3, "effective_density_of_valence_states_at_300_K_per_cm3": 6e+20, "valence_top_at": "near k = (0, 0.38, 0.5)", "distance_to_the_next_valence_band_eV": 0.0}, "ground_state": {"method": "r²SCAN+rVV10", "program": "dft", "energy_above_hull_meV_per_atom": 68, "magnetic_order": "none"}, "notes_on_the_results": {"notes": ["The remaining notes are on the crystal's structure and ground state.", "Another structure of this formula, a measured one (COD 9003753) in space group R-3, lies 68 meV per atom below the crystal."]}, "run_times": {"this_property": ["r²SCAN+rVV10 single point with band energies, 5 runs (10 atoms, 84 k-points): from 6 s (bands at 128 k-points) to 9 s (bands at 258 k-points) on 16 vCPUs (AMD EPYC), summing to 36 s.", "BoltzTraP2, band interpolation and Boltzmann transport (10 atoms, 7 bands, 643 irreducible k-points): 9 s on 4 vCPUs (Intel Xeon).", "Together these used 10 vCPU-minutes."]}}